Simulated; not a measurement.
{"material": "amorphous SiO₂/largely crystalline HfO₂ with an oxide layer of 50% Mg and 50% W, at 3.6×10¹⁴ cations/cm²", "family": "thinner and thicker dipole layers between amorphous silica and largely crystalline hafnia", "design": {"dopant": "Mg", "codopant": "W", "share": 50, "cations": 4}, "added_cations_1e14_per_cm2": {"Mg": 1.81, "W": 1.81}, "method": "Learned potentials made this structure. NEP89 quenched the two films, and PET-MAD relaxed them, and then, with every mass set to 25 u, melted the middle of the stack at 5000 K, held it at 3200 K for 4.5 ps, cooled it to 1400 K in 9 ps and then to 100 K, and relaxed it. r²SCAN at 500 eV (PAW, Γ point, dipole correction) then relaxed it for up to 12 steps, towards 0.12 eV/Å. Atoms tagged 0 stayed where the potentials put them, and those tagged 2 moved as one body. The undoped stacks' and crystalline oxides' values were calculated beforehand in the DFT code, with the same PAW files. A threshold shift is the vacuum step of a blank, which is the same stack with a layer of HfO₂, less this stack's. The blank's layer has as many cations as this one. What HSE06 adds to the blank is taken from a blank with eight. No cell was tested for whether bonds still join the silica to the hafnia.", "check_against_measurements": "At this dose the method failed its check. With La, Al and Y, mean shifts from the blank were 0.165 V off, where predicting no shift gives 0.166, though the three came out in the measured order. From the stack with no layer, which wasn't the check's zero, they were 0.05 V off. The measured values were interpolated or scaled from other doses, and the other elements and quantities are unchecked at this one. Measured with Mg alone, in other stacks: −0.2 V (Ritzenthaler et al., ICICDT 2015) and −0.5 V (Sato et al., VLSI Symposium 2008), both at unknown doses. No measured shift was compared for W.", "limits": "There is no silicon channel, gate metal or fixed charge, and the layer was put at the interface by hand. The potentials have no explicit long-range electrostatics. PET-MAD's energies favour large dipoles more than r²SCAN's do, so it probably exaggerates differences between layers. The slab's free faces can set its gap. The melt's height is fixed by an assumed volume for each oxide, which the added thickness mostly repeats.", "note": "This is one small glass. Its step scatters from glass to glass by 0.6 to 1.2 V, depending on the layer, so only the mean of many is a prediction. A state's shares are as the DFT code divides it among the atoms, and another division would give other shares.", "zero_of_the_shifts": "The blank only adds HfO₂ to HfO₂, which should shift nothing, yet its vacuum step lies 0.21 ± 0.05 V from that of the stack with no layer, for an unknown cause. So the zero of these shifts is unsure by about that much, and those from the blank were mostly more negative than the measured ones.", "threshold_shift_of_all_cells_V": {"mean": -0.209, "standard_error": 0.069, "cells": 128, "mean_from_the_stack_with_no_layer": 0.004}, "r2SCAN": {"vacuum_step_hafnia_less_silica_eV": -0.378, "slab_gap_eV": 3.224, "highest_filled_state_shares": {"O": 0.95, "Si": 0.0, "Hf": 0.05, "W": 0.0, "Mg": 0.0}, "lowest_empty_state_shares": {"O": 0.41, "Si": 0.01, "Hf": 0.03, "W": 0.54, "Mg": 0.0}, "threshold_shift_V": -1.293, "largest_force_left_eV_per_angstrom": 0.113, "dopants": {"Mg": {"effective_coordination_number": 3.88, "oxygen_bond_angstrom": 1.979, "share_of_its_oxygens_on_Si": 0.14, "share_of_its_oxygens_on_Hf": 0.57}, "W": {"effective_coordination_number": 4.14, "oxygen_bond_angstrom": 1.807, "share_of_its_oxygens_on_Si": 0.44, "share_of_its_oxygens_on_Hf": 0.22}}, "Si_O_Si_bridges": 42, "oxygens_on_one_Si": 11, "O_O_bonds": 0}, "structure_from_the_learned_potentials": {"cell_angstrom": [10.5, 10.5, 28.0], "elements": "O Si O O O O O O O O O O O Si Si Si O O Si Si O O O O Si Si O Si Si O Si O Si O O O O Si O Si Si O O O Si O O O O O Si O O O O O O O Si O Si O Si O O Si Si Si Si O O O Hf O O Hf Hf O O O O O O O O O O O O Hf O O O Hf O Hf O O O O O O Hf O Hf O O Hf Hf Hf O O Hf O O O Hf Hf O O O O Hf O Hf Hf O Hf O Hf O Hf O O Hf Hf O O O Hf O O O Hf O O W Mg O O Mg O O W O O", "tags": "011001110001000011001101111100011001001110000010100101100001111000110011111211222221112122211112112122211122112122221122112121221122211222111212111111111111", "positions_angstrom": [[9.02, 7.674, 6.079], [6.345, 8.108, 13.672], [2.494, 8.617, 12.817], [6.569, 7.898, 8.689], [5.704, 0.952, 7.731], [10.12, 6.383, 15.103], [6.279, 6.638, 12.98], [2.714, 1.63, 9.746], [7.184, 9.766, 6.141], [5.627, 4.313, 5.513], [6.888, 3.154, 7.398], [9.488, 3.452, 12.459], [9.786, 10.264, 6.039], [10.114, 6.482, 6.417], [3.222, 9.884, 6.359], [6.782, 3.162, 5.77], [10.015, 8.898, 12.57], [4.096, 5.448, 12.491], [4.653, 4.762, 6.779], [9.652, 3.538, 6.054], [5.7, 6.127, 10.417], [0.413, 7.548, 10.344], [3.261, 10.345, 7.911], [5.712, 2.674, 9.779], [5.581, 5.578, 11.936], [1.924, 7.696, 9.801], [2.103, 9.507, 10.059], [9.708, 7.79, 11.417], [9.175, 4.836, 8.676], [6.327, 1.685, 5.279], [5.993, 0.391, 6.207], [6.871, 10.092, 10.106], [2.894, 9.697, 11.735], [0.166, 2.249, 5.912], [3.303, 5.57, 6.354], [8.02, 5.058, 14.279], [5.41, 5.811, 7.745], [2.508, 6.942, 6.771], [4.442, 9.868, 11.273], [5.505, 2.719, 11.386], [7.664, 8.883, 9.359], [2.224, 7.022, 8.364], [3.272, 8.268, 6.279], [9.987, 6.098, 8.009], [8.67, 9.215, 6.57], [1.891, 0.118, 5.738], [8.418, 8.059, 10.508], [4.352, 3.371, 7.615], [6.125, 1.329, 11.948], [10.084, 5.055, 5.607], [0.534, 0.724, 6.442], [9.899, 4.455, 10.087], [1.067, 7.062, 6.06], [2.318, 0.661, 12.124], [6.227, 4.064, 11.922], [8.748, 9.251, 8.191], [8.274, 3.358, 5.198], [9.363, 3.619, 7.637], [5.638, 2.512, 8.204], [3.913, 2.76, 11.742], [6.01, 10.274, 11.48], [2.99, 9.426, 16.218], [0.164, 4.121, 11.478], [4.597, 10.316, 5.639], [0.81, 0.624, 8.071], [6.348, 6.304, 8.945], [2.541, 2.046, 11.316], [4.489, 9.568, 15.609], [2.168, 0.381, 8.961], [7.698, 5.417, 8.94], [6.611, 9.29, 12.604], [3.001, 7.177, 10.796], [2.506, 6.506, 12.726], [5.67, 6.454, 16.538], [6.799, 8.866, 19.096], [1.995, 0.824, 22.369], [2.215, 9.65, 18.355], [9.138, 1.266, 17.241], [3.744, 7.222, 22.801], [3.744, 10.029, 22.742], [7.243, 10.031, 22.75], [7.246, 1.973, 22.8], [3.744, 4.78, 22.747], [5.426, 9.296, 16.949], [7.274, 3.65, 19.172], [10.36, 6.097, 18.848], [8.984, 4.827, 20.793], [0.05, 8.901, 15.055], [8.993, 7.548, 20.986], [8.993, 0.826, 22.372], [5.493, 10.075, 20.788], [5.686, 3.684, 17.027], [4.629, 0.45, 14.79], [5.621, 0.094, 18.689], [0.284, 9.376, 19.177], [1.994, 6.074, 22.374], [4.044, 6.189, 18.778], [6.887, 6.213, 18.842], [8.983, 10.075, 20.788], [8.204, 4.411, 16.898], [7.242, 4.782, 22.755], [5.493, 4.826, 20.793], [5.495, 0.825, 22.373], [5.932, 1.275, 16.959], [5.32, 4.668, 18.741], [3.969, 8.806, 19.15], [3.744, 1.97, 22.8], [0.245, 3.411, 21.274], [2.222, 2.479, 18.153], [1.843, 6.047, 18.778], [1.992, 4.822, 20.791], [1.151, 0.782, 17.842], [3.746, 8.66, 21.271], [1.995, 2.296, 20.982], [5.494, 7.547, 20.988], [1.992, 10.071, 20.786], [6.456, 4.951, 15.627], [8.606, 5.259, 18.716], [0.242, 10.03, 22.739], [0.245, 7.222, 22.8], [1.776, 4.569, 17.526], [3.613, 0.816, 18.552], [0.245, 8.659, 21.27], [2.904, 2.549, 16.299], [7.244, 3.416, 21.277], [9.869, 0.774, 18.949], [7.246, 7.224, 22.802], [3.745, 3.411, 21.274], [0.253, 2.709, 19.199], [7.536, 2.336, 17.476], [0.246, 1.971, 22.799], [8.993, 6.076, 22.377], [5.497, 2.298, 20.988], [0.041, 3.625, 15.098], [5.478, 7.638, 18.216], [5.495, 6.075, 22.378], [8.994, 2.299, 20.986], [0.243, 4.78, 22.745], [5.026, 8.402, 14.549], [4.684, 2.251, 15.652], [1.835, 7.665, 17.661], [1.994, 7.545, 20.984], [3.774, 3.46, 19.186], [7.244, 8.665, 21.274], [5.274, 3.796, 14.561], [7.354, 1.078, 19.063], [9.017, 3.588, 14.237], [1.226, 5.066, 15.691], [2.218, 6.429, 14.689], [7.952, 2.391, 14.961], [1.751, 8.05, 15.687], [1.196, 2.885, 11.337], [9.361, 6.634, 12.517], [9.53, 7.766, 14.172], [1.045, 5.285, 12.131], [7.733, 8.06, 14.585]]}, "structure_after_r2SCAN": {"cell_angstrom": [10.5, 10.5, 28.0], "elements": "O Si O O O O O O O O O O O Si Si Si O O Si Si O O O O Si Si O Si Si O Si O Si O O O O Si O Si Si O O O Si O O O O O Si O O O O O O O Si O Si O Si O O Si Si Si Si O O O Hf O O Hf Hf O O O O O O O O O O O O Hf O O O Hf O Hf O O O O O O Hf O Hf O O Hf Hf Hf O O Hf O O O Hf Hf O O O O Hf O Hf Hf O Hf O Hf O Hf O O Hf Hf O O O Hf O O O Hf O O W Mg O O Mg O O W O O", "tags": "011001110001000011001101111100011001001110000010100101100001111000110011111211222221112122211112112122211122112122221122112121221122211222111212111111111111", "positions_angstrom": [[9.02, 7.674, 6.079], [6.429, 8.215, 13.631], [2.474, 8.661, 12.767], [6.569, 7.898, 8.689], [5.704, 0.952, 7.731], [10.078, 6.705, 15.222], [6.381, 6.693, 13.013], [2.818, 1.611, 9.7], [7.184, 9.766, 6.141], [5.627, 4.313, 5.513], [6.888, 3.154, 7.398], [9.597, 3.387, 12.41], [9.786, 10.264, 6.039], [10.114, 6.482, 6.417], [3.222, 9.884, 6.359], [6.782, 3.162, 5.77], [9.854, 9.216, 12.462], [4.148, 5.559, 12.515], [4.653, 4.762, 6.779], [9.652, 3.538, 6.054], [5.724, 6.185, 10.433], [0.437, 7.685, 10.323], [3.261, 10.345, 7.911], [5.746, 2.716, 9.761], [5.635, 5.641, 11.963], [1.949, 7.745, 9.786], [2.134, 9.547, 10.052], [9.76, 7.991, 11.414], [9.175, 4.836, 8.676], [6.327, 1.685, 5.279], [5.993, 0.391, 6.207], [6.907, 10.126, 10.047], [2.945, 9.741, 11.716], [0.166, 2.249, 5.912], [3.303, 5.57, 6.354], [8.281, 5.163, 14.083], [5.41, 5.811, 7.745], [2.508, 6.942, 6.771], [4.484, 9.897, 11.233], [5.547, 2.781, 11.364], [7.674, 8.868, 9.364], [2.224, 7.022, 8.364], [3.272, 8.268, 6.279], [9.987, 6.098, 8.009], [8.67, 9.215, 6.57], [1.891, 0.118, 5.738], [8.429, 8.015, 10.504], [4.352, 3.371, 7.615], [6.158, 1.376, 11.898], [10.084, 5.055, 5.607], [0.534, 0.724, 6.442], [9.901, 4.452, 10.067], [1.067, 7.062, 6.06], [2.4, 0.712, 12.104], [6.278, 4.127, 11.871], [8.748, 9.251, 8.191], [8.274, 3.358, 5.198], [9.363, 3.619, 7.637], [5.638, 2.512, 8.204], [3.949, 2.842, 11.696], [6.05, 10.323, 11.422], [3.171, 9.688, 16.074], [0.226, 4.073, 11.404], [4.597, 10.316, 5.639], [0.81, 0.624, 8.071], [6.348, 6.304, 8.945], [2.612, 2.071, 11.255], [4.669, 9.802, 15.477], [2.168, 0.381, 8.961], [7.698, 5.417, 8.94], [6.689, 9.314, 12.487], [3.04, 7.224, 10.762], [2.497, 6.531, 12.662], [5.942, 6.731, 16.274], [7.024, 9.047, 18.917], [2.235, 1.001, 22.202], [2.43, 9.835, 18.221], [9.379, 1.427, 17.07], [3.984, 7.4, 22.634], [3.984, 10.207, 22.575], [7.482, 10.209, 22.582], [7.486, 2.15, 22.633], [3.984, 4.957, 22.58], [5.63, 9.514, 16.784], [7.52, 3.831, 19.004], [10.614, 6.262, 18.676], [9.224, 5.004, 20.626], [0.24, 9.182, 14.928], [9.233, 7.725, 20.819], [9.233, 1.003, 22.205], [5.733, 10.252, 20.621], [5.953, 3.92, 16.851], [4.868, 0.672, 14.659], [5.845, 0.285, 18.549], [0.508, 9.538, 19.013], [2.234, 6.252, 22.207], [4.308, 6.361, 18.561], [7.124, 6.386, 18.625], [9.223, 10.253, 20.62], [8.481, 4.59, 16.721], [7.482, 4.96, 22.588], [5.733, 5.004, 20.625], [5.735, 1.002, 22.206], [6.117, 1.507, 16.868], [5.564, 4.826, 18.596], [4.205, 8.978, 18.98], [3.984, 2.148, 22.632], [0.485, 3.588, 21.107], [2.444, 2.657, 18.013], [2.112, 6.238, 18.636], [2.232, 4.999, 20.624], [1.376, 0.968, 17.704], [3.986, 8.838, 21.104], [2.235, 2.473, 20.815], [5.734, 7.725, 20.821], [2.232, 10.248, 20.619], [6.701, 5.182, 15.45], [8.851, 5.442, 18.546], [0.482, 10.207, 22.572], [0.485, 7.4, 22.632], [2.002, 4.755, 17.402], [3.829, 0.994, 18.441], [0.485, 8.837, 21.102], [3.165, 2.724, 16.18], [7.484, 3.593, 21.109], [10.078, 0.947, 18.794], [7.486, 7.401, 22.635], [3.985, 3.589, 21.106], [0.468, 2.903, 19.035], [7.778, 2.509, 17.313], [0.486, 2.148, 22.631], [9.233, 6.254, 22.21], [5.736, 2.475, 20.82], [0.23, 3.826, 14.989], [5.724, 7.82, 18.015], [5.735, 6.253, 22.21], [9.234, 2.477, 20.818], [0.483, 4.958, 22.578], [5.076, 8.589, 14.414], [4.931, 2.483, 15.514], [2.07, 7.84, 17.488], [2.234, 7.722, 20.817], [4.018, 3.642, 19.022], [7.484, 8.842, 21.106], [5.509, 4.027, 14.407], [7.616, 1.248, 18.905], [9.185, 3.655, 14.185], [1.162, 5.374, 15.726], [2.18, 6.594, 14.597], [8.06, 2.527, 14.955], [1.96, 8.298, 15.526], [1.234, 2.843, 11.169], [9.743, 6.857, 12.605], [9.633, 8.055, 14.167], [1.137, 5.22, 12.022], [7.814, 8.294, 14.533]]}, "run_times": ["melt and quench of 2 cells with the learned potential PET-MAD, 64 runs (156 atoms): 2,168 to 6,032 s each on 4 vCPUs (AMD EPYC, Intel Xeon).", "r²SCAN relaxation, 128 runs (156 atoms): 76 to 901 s each on 16 vCPUs (AMD EPYC, Intel Xeon).", "HSE06 single point, 4 runs (156 atoms): 387 to 695 s each on 16 vCPUs (AMD EPYC)."]}